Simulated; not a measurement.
{"formula": "AcMgGeCl", "space_group": "R-3m", "property": "band gap", "method": {"name": "HSE06, without phonons or spin–orbit coupling, but for the values that name the coupling", "program": "dft", "known_error": "In our tests on 150 semiconductors to which it gave 1 to 4 eV, HSE06 missed the measured gap by 0.3 eV on average, and was up to about 1 eV too narrow in ionic ones."}, "notes": ["The change that spin–orbit coupling makes to the gap is from HSE06 made self-consistent with it.", "Coordinates of k are in the reciprocal axes of the conventional cell."], "caution": "The crystal's structure or ground state is in some doubt; see the notes after the results.", "values": {"band_gap_eV": 1.44, "gap_type": "indirect", "valence_top_at": "Γ", "conduction_bottom_at": "zone-boundary point k = (0.5, 0, 0.5)", "least_direct_gap_eV": 1.66, "least_direct_gap_at": "zone-boundary point k = (0.5, 0, 0.5)", "band_gap_with_spin_orbit_eV": 1.4, "least_direct_gap_with_spin_orbit_eV": 1.67}, "structure": {"cell": {"a": 4.611, "c": 36.011}, "sites": [["Ac", "6c", 0, 0, 0.098], ["Mg", "6c", 0, 0, 0.308], ["Ge", "6c", 0, 0, 0.3846], ["Cl", "6c", 0, 0, 0.1936]], "relaxed_in": "r²SCAN+rVV10", "starting_structure": "a calculated one from the Alexandria database"}, "ground_state": {"method": "r²SCAN+rVV10", "program": "dft", "energy_above_hull_meV_per_atom": 8, "band_gap_eV": 1.2, "band_gap_with_spin_orbit_eV": 1.17, "magnetic_order": "none"}, "notes_on_the_results": {"notes": ["The remaining notes are on the crystal's structure and ground state.", "The crystal's strongest bonds, judged by their lengths, formed layers before its relaxation, and now form a three-dimensional network."]}, "run_times": {"this_property": ["HSE06 single point with band energies (8 atoms, 100 k-points, bands at 2 k-points): 34 s on 32 vCPUs (Intel Xeon).", "HSE06 single point with band energies (8 atoms, 16 k-points, bands at 1 k-point): 14 s on 16 vCPUs (Intel Xeon).", "HSE06+SOC single point with band energies (8 atoms, 16 k-points, bands at 1 k-point): 2.1 min on 32 vCPUs (Intel Xeon).", "Together these used 88 vCPU-minutes."]}}